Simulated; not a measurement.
{"formula": "La8Si3Sb3", "space_group": "C2", "property": "electric field gradients and quadrupole couplings", "method": {"name": "r²SCAN+rVV10", "program": "dft", "known_error": "In our tests on 74 crystals, 83 quadrupole couplings of various elements lay typically 10% from the measured ones, and within 25% four times in five, though small ones can be far off."}, "notes": ["The gradients are for atoms at rest. Vzz is the tensor's principal value of largest size. A coupling is the size of eQVzz/h, for the isotope's tabulated quadrupole moment Q (Stone, IAEA, INDC(NDS)-0833, 2021). A site's number counts its element's sites in the structure's order.", "Spin–orbit coupling is left out, which can move the gradients at and beside Sb. In our tests it moved some heavy elements' by next to nothing, and Bi's in Bi₂Se₃ by over half."], "caution": "Some of these results are doubtful; see the notes after them.", "values": {"sites": {"La1": {"Vzz_1e21_V_per_m2": -6.26, "asymmetry": 0.69, "isotope": "139La", "quadrupole_coupling_size_MHz": 31.2, "highest_NQR_line_MHz": 6.35}, "La2": {"Vzz_1e21_V_per_m2": 8.1, "asymmetry": 0.96, "isotope": "139La", "quadrupole_coupling_size_MHz": 40.3, "highest_NQR_line_MHz": 7.79}, "La3": {"Vzz_1e21_V_per_m2": -8.35, "asymmetry": 0.42, "isotope": "139La", "quadrupole_coupling_size_MHz": 41.6, "highest_NQR_line_MHz": 8.75}, "La4": {"Vzz_1e21_V_per_m2": 6.78, "asymmetry": 0.76, "isotope": "139La", "quadrupole_coupling_size_MHz": 33.8, "highest_NQR_line_MHz": 6.78}, "Si1": {"Vzz_1e21_V_per_m2": 1.6, "asymmetry": 0.96}, "Si2": {"Vzz_1e21_V_per_m2": 1.77, "asymmetry": 0.39}, "Sb1": {"Vzz_1e21_V_per_m2": -5.53, "asymmetry": 0.91, "Vzz_axis": "at 13° to its shortest bond (to La)", "isotope": "121Sb", "quadrupole_coupling_size_MHz": 72.7, "highest_NQR_line_MHz": 19.5}, "Sb2": {"Vzz_1e21_V_per_m2": 6.5, "asymmetry": 0.55, "Vzz_axis": "at 80° to its shortest bond (to La)", "isotope": "121Sb", "quadrupole_coupling_size_MHz": 85.3, "highest_NQR_line_MHz": 24.3}}}, "structure": {"cell": {"a": 13.367, "b": 9.459, "c": 9.567, "beta": 135.03}, "sites": [["La", "4c", 0.0583, 0, 0.3738], ["La", "4c", 0.0615, 0.3548, 0.2295], ["La", "4c", 0.1779, 0.7435, 0.1015], ["La", "4c", 0.1924, 0.614, 0.7698], ["Si", "2a", 0, 0.0475, 0], ["Si", "4c", 0.249, 0.4294, 0.1249], ["Sb", "2b", 0, 0.3093, 0.5], ["Sb", "4c", 0.129, 0.6765, 0.3813]], "relaxed_in": "r²SCAN+rVV10", "starting_structure": "a guess, made by putting other elements into another crystal's structure, and relaxing or resizing it with learned potentials"}, "ground_state": {"method": "r²SCAN+rVV10", "program": "dft", "energy_above_hull_meV_per_atom": 7, "magnetic_order": "none"}, "notes_on_the_results": {"notes": ["By Löwdin's projections, Sb1's p orbital along the axis of Vzz holds 1.28 electrons, and the two across it 1.26 each on average; Sb2's p orbital along the axis of Vzz holds 1.25 electrons, and the two across it 1.27 each on average. These counts move charge from anions to cations, so they compare only between sites with like neighbours, and to about 0.03 electron. In our tests an imbalance of under 0.2 electron followed the gradient poorly.", "At La1, La2, La3, La4, Si1 and Si2, a coarser mesh of k-points may change the gradient by up to a quarter, or by 0.04 × 10²¹ V/m² where it is small.", "Where the asymmetry is near 1, Vzz's sign and axis say little."]}, "run_times": {"this_property": ["r²SCAN+rVV10 single point with electric field gradients, 2 runs (14 atoms): 32 s (6×6×6 k-mesh) and 64 s (500 k-points) on 16 vCPUs (AMD EPYC).", "r²SCAN+rVV10 single point (14 atoms, 6×6×6 k-mesh): 42 s on 16 vCPUs (AMD EPYC).", "Together these used 37 vCPU-minutes."]}}